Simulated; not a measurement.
{"formula": "CeRhC2", "space_group": "P4_3", "property": "optical response and colour of a metal", "method": {"name": "r²SCAN", "program": "dft", "known_error": "In our tests on 21 metals, its reflectance near 633 nm missed the measured one by 4 percentage points in the median, but by 19 to 28 in copper, TiN and AuAl₂, and in an earlier test by 38 in VN."}, "notes": ["The spectrum is that of independent particles, without local fields or spin–orbit coupling. The free electrons' damping isn't calculated, but taken as 0.1 eV. The transitions between bands are smeared by 0.1 eV, and their lifetimes, which would smooth peaks and dips, are left out.", "A reflectance is a flat surface's at normal incidence, and the colour is that of its mirror reflection in daylight. They and ε are means over polarisations. The film is free-standing and has that mean ε, and the sunlight is AM1.5G. The sphere is far smaller than the wavelength, and a value for a range is a mean over photon energy.", "These are the figures of the magnetic order that is given, and can change much with that order. The plasma energy and colour can be far off if the moments are false. Correlation, which makes the electrons of a narrow f band heavier, is left out, so the real plasma energies are probably lower. r²SCAN misplaces the f levels of Ce, so the transitions from or to them are unreliable.", "The remaining notes are on the crystal's structure and ground state.", "r²SCAN leaves the 4f electron of trivalent Ce at the Fermi level, which can make an insulator a metal. A partly filled 4f shell has several states in r²SCAN, and a calculation can end in one that is up to 0.1 eV per atom above the lowest.", "r²SCAN can give a metal moments that are too large, or that the real one lacks, and can choose the wrong order."], "caution": "Some of these results are doubtful; see the notes after them.", "values": {"unscreened_plasma_energy_of_free_electrons_eV": null, "polarisation_of_plasmon_and_onset": "none, as they are those of the mean ε", "lowest_plasmon_eV": null, "interband_onset_eV": null, "reflectance_percent": {"450 nm": 45, "550 nm": 46, "633 nm": 47, "650 nm": 48}, "permittivity_at_633_nm": {"ε1": 13, "ε2": 18}, "interband_ε2": {"0.5 eV": 17, "0.75 eV": 8.1, "1 eV": 7.5, "1.25 eV": 10, "1.5 eV": 12, "2 eV": 18, "3 eV": 13, "5 eV": 6.3}, "colour_CIELAB": {"L*": 74, "a*": 0, "b*": 1, "C*": 1}, "sunlight_absorbed_by_an_opaque_piece_percent": 56, "daylight_through_a_10_nm_film_percent": 25, "width_of_hyperbolic_range_eV": 0.0, "absorption_of_a_small_sphere_in_water_um2_per_um3": {"400 to 700 nm": 12, "700 to 1350 nm": 2.7}, "mean_interband_ε2_from_800_to_2500_nm": 9.9}, "structure": {"cell": {"a": 3.921, "c": 15.307}, "sites": [["Ce", "4a", 0.1386, 0.1405, 0], ["Rh", "4a", 0.3469, 0.361, 0.4065], ["C", "4a", 0.1485, 0.6456, 0.8618], ["C", "4a", 0.3428, 0.3518, 0.5405]], "relaxed_in": "r²SCAN", "starting_structure": "a measured one from the Crystallography Open Database"}, "ground_state": {"method": "r²SCAN", "program": "dft", "energy_above_hull_meV_per_atom": 0, "magnetic_order": "ferromagnetic", "kind_of_order_is_decided_in_this_method": false}, "notes_on_the_results": {"notes": ["In this method it is a semimetal, whose few free carriers depend on how the Fermi level is smeared. Their plasma energy comes out about 0.6 eV, which is too rough to count as a value, and the plasmon gets none either.", "Up to 8 eV, the mean ε₂ of the transitions between bands has local peaks of 18 at 2.0 eV and 7.3 at 6.4 eV. It is already over 1 at 0.3 eV, the lowest energy that is looked at, so no onset is given.", "The absorption of a small sphere of it in water has no strong, clear peak between 0.5 and 5 eV, but rises to 50 μm² per μm³ by 5 eV. The sphere's plasmon needs ε₁ near −3.5 and a small ε₂.", "From 3.83 eV to 4.69 eV, ε₁ is negative for one polarisation and positive for another, and that is the widest of several such stretches. But to count as hyperbolic it has to be larger in size than ε₂ in both, and no such range is 0.05 eV wide. Within that stretch it comes nearest at 4.24 eV, where ε is 2.2 + 7.1i across c and −1.6 + 9.7i along c.", "The remaining notes are on the crystal's structure and ground state.", "The magnetic order is undecided, since the lowest states are too close to rank with confidence."]}, "run_times": {"this_property": ["r²SCAN single point with independent-particle optics, with its SCF unconverged, 2 runs (16 atoms, 392 k-points, 140 empty bands, spin-polarised): 7.4 to 16 min each on 16 vCPUs (AMD EPYC).", "r²SCAN single point with independent-particle optics (16 atoms, 392 k-points, 140 empty bands, spin-polarised): 40 min on 32 vCPUs (Intel Xeon).", "Together these used 27 vCPU-hours."]}}